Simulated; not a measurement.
{"formula": "Zr3Cu4P2", "space_group": "P-62m", "property": "relaxed structure and formation energy", "method": {"name": "r²SCAN", "program": "dft", "known_error": "On compounds other than oxides and halides in our tests, it missed measured formation enthalpies by 0.06 eV per atom and volumes by 1.6% on average. Its competing phases and elements may have used any of our builds. Put on one zero, their energies agreed within 0.13 meV per atom in nine of ten, but about one magnetic run in fifty ended in another state."}, "notes": ["A learned potential took the relaxation's first steps, and DFT finished it. No distortion of lower symmetry was looked for, except any that an order of spins or orbitals brings, so the crystal may be unstable against one.", "The hull is built from a list of measured and predicted phases of these elements, in the same method. Most of those were relaxed by a learned potential and then loosely by DFT, which in a few left the potential's cell as it was.", "In our tests the cohesive energies of 22 transition metals missed by 0.4 eV per atom on average, and a compound carries its elements' errors in proportion.", "The states at the Fermi level are averaged over about 0.1 eV.", "A label such as Cu1 counts that element's sites, in the structure's order.", "The formation energy is relative to ω-Zr (lower in r²SCAN than its usual form), fcc Cu and black P (measured enthalpies usually start from red P or else from white P, which lies higher).", "Our list of phases has no other structure of this formula, so none was compared."], "structure": {"cell": {"a": 6.287, "c": 3.915}, "sites": [["Zr", "3f", 0.4158, 0, 0], ["Cu", "1a", 0, 0, 0], ["Cu", "3g", 0.7538, 0, 0.5], ["P", "2d", "1/3", "2/3", 0.5]], "relaxed_in": "r²SCAN", "before_relaxation": {"source": "a calculated one from the Alexandria database", "space_group": "P-62m", "cell": {"a": 6.338, "c": 3.926}, "sites": [["Zr", "3f", 0.4174, 0, 0], ["Cu", "1a", 0, 0, 0], ["Cu", "3g", 0.7526, 0, 0.5], ["P", "2d", "1/3", "2/3", 0.5]]}}, "values": {"formation_energy_eV_per_atom": -0.741, "energy_above_hull_meV_per_atom": 42, "cohesive_energy_eV_per_atom": 5.12, "band_gap_eV": 0.0, "states_at_fermi_level_per_eV_per_atom": 0.37, "unenhanced_sommerfeld_coefficient_mJ_per_K2_per_mol_of_atoms": 0.88, "density_g_per_cm3": 7.31, "volume_Å3_per_atom": 14.89, "magnetic_order": "none", "dimensions_of_bonding": 3, "is_polar": false, "nearest_neighbours_Å": {"Cu–P": 2.42, "Cu–Cu": 2.5, "Zr–Cu": 2.61}, "neighbours": {"Zr": "7 Cu (1 at 2.61, 2 at 2.89 and 4 at 3.00 Å), 4 P at 2.72 Å and 4 Zr at 3.27 Å", "Cu1": "6 Cu at 2.50 Å and 3 Zr at 2.61 Å", "Cu2": "2 P at 2.42 Å, 4 Cu (2 at 2.50 and 2 at 2.68 Å) and 6 Zr (2 at 2.89 and 4 at 3.00 Å)", "P": "3 Cu at 2.42 Å and 6 Zr at 2.72 Å [PCu₃Zr₆ tricapped trigonal prism]"}, "lowest_mixture_of_other_formulas": [{"formula": "Zr14Cu51", "space_group": "P-6", "share_of_atoms": 0.516, "formation_energy_eV_per_atom": -0.176, "structure_is_from": "the Materials Project"}, {"formula": "ZrP", "space_group": "P6_3/mmc", "share_of_atoms": 0.444, "formation_energy_eV_per_atom": -1.557, "structure_is_from": "the Materials Project"}, {"formula": "Cu", "share_of_atoms": 0.04}], "energy_above_that_mixture_meV_per_atom": 42}, "notes_on_the_results": {"notes": ["Through its 4 P, Zr shares edges with 6 Zr, and corners with 8 Zr (Zr–P–Zr 139°). That count leaves out Cu.", "The relaxed crystal is itself among the listed phases, one from Alexandria.", "No lower state came from starting with parallel spins."]}, "run_times": {"relaxation_and_ground_state": ["The learned potential PET-MAD, first guess at the structure, which DFT may not use (9 atoms): 11 s on 4 vCPUs (AMD EPYC).", "r²SCAN single point, 5 runs (9 atoms): from 11 s (324 k-points, light settings) to 20 s (324 k-points, spin-polarised, light settings) on 4 vCPUs (AMD EPYC), summing to 82 s.", "r²SCAN relaxation (9 atoms, 360 k-points, 6 steps): 25 s on 4 vCPUs (AMD EPYC).", "r²SCAN single point with band energies (9 atoms, 490 k-points, bands at 168 k-points): 14 s on 16 vCPUs (AMD EPYC).", "Together these used 12 vCPU-minutes."]}}